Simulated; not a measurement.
{"formula": "Ni5Al3", "space_group": "Cmmm", "property": "orbital make-up of the electronic states", "method": {"name": "r²SCAN, with Löwdin's projections of the states", "program": "our DFT code", "known_error": "In our tests on 61 crystals, our DFT code and VASP agreed within 0.05 eV on a centre and 1 point on a share nine times in ten, but another choice of orbitals often changes a share by 10 to 60% of itself, and typically moves a centre by 0.1 eV, or by 0.3 for an early metal's d and 0.7 for a metal's p."}, "notes": ["Our DFT code projects the states on free atoms' orbitals, made orthogonal by Löwdin's method, and our own script averages over energy, so counts and shares are approximate.", "A shell's centre is the mean energy of the middle 80% of its filled states, over all its element's atoms, and its marks are the means around their 10% and 90% points. Its count includes its share of the bonds, so a formally empty shell has one too.", "Energies are from the Fermi level, and states are counted down to −12 eV, or −17 for Al 3p. A shell may have gaps between its marks, so its centre is a mean and needn't be a level. Weight in a distant band can pull a mark far out, and the centre too.", "Densities of states are of both spins, and are converged to about 5%, except beside narrow peaks and in dips. Those at the Fermi level are averaged over about 0.1 eV, so beside a steep edge they take in its tail.", "The rest of the states lies in shells that aren't named, such as most elements' outer s, or in no orbital, as between the atoms. Most metals' empty p shells aren't projected on, so their neighbours' counts and shares take in part of that weight."], "values": {"filled_shells": {"Ni 3d": {"electrons_per_atom": 8.9, "centre_eV": -2.27, "lower_mark_eV": -4.0, "upper_mark_eV": -1.0}, "Al 3p": {"electrons_per_atom": 2.4, "centre_eV": -4.52, "lower_mark_eV": -8.2, "upper_mark_eV": -1.5}}, "states_at_the_fermi_level_per_eV_per_atom": 0.47, "mean_states_per_eV_per_atom_in_ranges_from_the_fermi_level": {"−1.5 to 0 eV": 1.05, "−0.3 to 0 eV": 0.33, "0 to 0.3 eV": 0.57, "0 to 1.5 eV": 0.38}, "shares_at_the_fermi_level_percent": {"Ni 3d": 71, "Al 3p": 21, "the rest": 9}, "states_at_the_fermi_level_per_eV_per_atom_of_its_element": {"Ni 3d": 0.53, "Al 3p": 0.26}}, "structure": {"cell": {"a": 6.593, "b": 7.385, "c": 3.726}, "sites": [["Ni", "2a", 0, 0, 0], ["Ni", "4e", 0.25, 0.25, 0], ["Ni", "4h", 0.2765, 0, 0.5], ["Al", "2b", 0.5, 0, 0], ["Al", "4j", 0, 0.2206, 0.5]], "relaxed_in": "r²SCAN", "starting_structure": "a calculated one from the Materials Project"}, "ground_state": {"method": "r²SCAN", "program": "our DFT code", "energy_above_hull_meV_per_atom": 0, "magnetic_order": "none"}, "notes_on_the_results": {"notes": ["Within 1.5 eV of the Fermi level the density of states, per eV and atom and averaged over about 0.1 eV, is highest (2.49) at −1.20 eV. Within 1.5 eV of the Fermi level it is lowest (0.26) at −0.30 eV."]}, "run_times": {"this_property": ["Our DFT code, r²SCAN single point with density of states (8 atoms, 490 k-points, 3,528-point k-mesh for the density of states): 9 s on 16 vCPUs (AMD EPYC)."]}}